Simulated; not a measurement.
{"material": "amorphous Hf₀.₆La₀.₄O₁.₈ on monolayer WSe₂", "family": "amorphous insulators on monolayer channels", "design": {"channel": "WSe2", "host": "Hf", "guest": "La", "share": 0.4, "nitrogen": 0}, "what": "one periodic stack of amorphous Hf₀.₆La₀.₄O₁.₈ and monolayer WSe₂, with two interfaces", "formula": "Hf24La16W12H8O76Se24", "method": "A stack is periodic, with one perfect trigonal prismatic sheet of 12 formula units between the two faces of a film of the insulator. The film was melted and quenched alone by the learned potential PET-MAD, with every mass set to 25 u, and four hydrogens on each face, which extra anions balance (two H₂O in an oxide). Restraints kept it within 21 Å, the anions apart, and each hydrogen on an anion near its face. That potential, with D3's dispersion, laid the sheet on the film and set the stack's height. Then r²SCAN+rVV10 relaxed its atoms for up to about eight steps at Γ, and r²SCAN at one other k-point lined up the sheet and the film's middle by the potentials at their atoms. The insulator's edges are medians over 6 cells of the glass alone, which PET-MAD quenched and r²SCAN relaxed. They are from PBE0 with 1/ε∞ of exact exchange, in one snapshot of PET-MAD's zero-point and 300 K vibrations. The sheet is cut from the 2H crystal, as r²SCAN+rVV10 relaxes that. Its edges are the free sheet's in HSE06, each moved as spin–orbit coupling moves r²SCAN's. The code is our DFT code, but for the crystal, the spin–orbit shifts and the glass's ε∞, which are VASP's.", "check_against_measurements": {"summary": "This method failed its check, against 20 barriers for holes by photoemission on MoS₂ and WS₂ of one or more layers. A change of insulator was 1.31 eV off (root mean square), where 0.5 was allowed and predicting no change gives 1.28. The values were 1.0 eV off, and the worst, one each of TiO₂ and ZnO, 2.5 eV. Three changes of channel on silica were 0.95 eV off, against 0.57. Six conduction edges by internal photoemission were from 0.4 eV too low to 1.4 eV too high. These figures are from before hydrogen was tethered to the anions in the melt. The channel's gap, which the barrier for electrons subtracts, is unchecked, as are the density, the permittivity and the bonds.", "properties": {}}, "caveats": ["The barriers rest on the dipoles of the film's faces, which the potential and the assumed amount of hydrogen set, and the standard errors leave that out. The potential feels no long-range field, and nothing keeps a film unpolarised. So a stack's barriers are for the film's middle, between faces whose own can differ by 2 eV. An insulator that is grown on a sheet may meet it quite differently, and its screening of the sheet's gap isn't included.", "A stack has a gap if r²SCAN gives it over 0.3 eV at its one k-point. The others are averaged in, and the mean is unsound if they are the majority.", "By our own rule, a cell is partly crystallised if its cations' strongest Bragg peak is over half a perfect crystal's. Glassy ones have 0.15 to 0.4 of it, and some lie between.", "The hybrid's gaps of these glasses can miss those of real films by about 2 eV either way. Silica's is 9.9 eV against a measured 8.9 (Afanas'ev and Stesmans, 2000).", "The quick quench leaves defects in some films, such as molecules of water, or silicon with under four anions."], "this_stack": {"electron_barrier_ev": 2.357, "hole_barrier_ev": 1.715, "r2scan_gap_at_one_k_point_ev": 2.232}, "mean_of_all_stacks": {"electron_barrier_ev": 2.407, "hole_barrier_ev": 1.665, "percent_with_a_gap": 100.0}, "partly_crystallised": false, "strongest_bragg_peak_of_the_cations": 0.335, "closest_pair_across_without_hydrogen": {"atoms": "Se–O", "angstrom": 2.92}, "hydrogens_on_no_anion": 0, "quench_ps": 14.7, "structure_from_learned_potential": {"lattice_angstrom": [[11.424, 0.0, 0.0], [-5.712, 9.894, 0.0], [0.0, 0.0, 23.905]], "sites_fractional": [["W", 0.1513, 0.6687, 0.0714], ["Se", 0.8182, 0.3343, 0.0034], ["Se", 0.8184, 0.336, 0.1413], ["W", 0.318, 0.002, 0.0706], ["Se", 0.9839, 0.6685, 0.002], ["Se", 0.985, 0.6686, 0.1412], ["W", 0.1501, 0.1678, 0.0708], ["Se", 0.8165, 0.835, 0.0028], ["Se", 0.8163, 0.8339, 0.1418], ["W", 0.3168, 0.5027, 0.0708], ["Se", 0.9824, 0.1673, 0.002], ["Se", 0.9853, 0.1687, 0.1412], ["W", 0.4825, 0.8337, 0.0722], ["Se", 0.1495, 0.5012, 0.0013], ["Se", 0.1515, 0.5029, 0.141], ["W", 0.485, 0.3356, 0.0711], ["Se", 0.1497, 0.0006, 0.0015], ["Se", 0.1523, 0.0026, 0.1403], ["W", 0.6493, 0.6679, 0.0721], ["Se", 0.3176, 0.3349, 0.0016], ["Se", 0.3175, 0.336, 0.1389], ["W", 0.8173, 0.0014, 0.0727], ["Se", 0.4843, 0.669, 0.0017], ["Se", 0.4821, 0.667, 0.1416], ["W", 0.6501, 0.1687, 0.0726], ["Se", 0.3177, 0.8346, 0.0015], ["Se", 0.3173, 0.8364, 0.1405], ["W", 0.8173, 0.5025, 0.0719], ["Se", 0.4856, 0.1693, 0.0013], ["Se", 0.4823, 0.168, 0.1408], ["W", 0.9837, 0.8349, 0.0718], ["Se", 0.6513, 0.5033, 0.0023], ["Se", 0.65, 0.5013, 0.1413], ["W", 0.9856, 0.3352, 0.072], ["Se", 0.6489, 0.001, 0.0048], ["Se", 0.65, 0.0015, 0.1421], ["O", 0.5894, 0.3549, 0.664], ["La", 0.7515, 0.8059, 0.3072], ["O", 0.0688, 0.0847, 0.5733], ["O", 0.6692, 0.2918, 0.7766], ["O", 0.4916, 0.1289, 0.3788], ["Hf", 0.023, 0.7084, 0.6152], ["La", 0.5388, 0.9668, 0.3924], ["Hf", 0.352, 0.7592, 0.2938], ["O", 0.0151, 0.8758, 0.6325], ["La", 0.6014, 0.8544, 0.6398], ["O", 0.1874, 0.8667, 0.4604], ["Hf", 0.6902, 0.9074, 0.8136], ["O", 0.9946, 0.5979, 0.4129], ["O", 0.4843, 0.3467, 0.3424], ["O", 0.1152, 0.702, 0.6867], ["Hf", 0.0401, 0.6055, 0.7868], ["O", 0.4482, 0.6876, 0.566], ["O", 0.635, 0.7917, 0.7323], ["Hf", 0.7541, 0.4563, 0.7218], ["O", 0.4789, 0.958, 0.2941], ["O", 0.8754, 0.6286, 0.7671], ["O", 0.7378, 0.402, 0.3902], ["O", 0.2453, 0.1792, 0.4656], ["Hf", 0.8964, 0.8814, 0.566], ["O", 0.9074, 0.7108, 0.5479], ["O", 0.173, 0.8267, 0.7904], ["O", 0.6245, 0.8879, 0.4745], ["O", 0.7366, 0.0961, 0.7834], ["O", 0.8426, 0.5676, 0.649], ["O", 0.7978, 0.2265, 0.555], ["O", 0.97, 0.8203, 0.376], ["O", 0.1959, 0.7025, 0.2473], ["La", 0.9097, 0.2334, 0.7097], ["Hf", 0.1952, 0.2964, 0.793], ["O", 0.3641, 0.7744, 0.4666], ["O", 0.4485, 0.5042, 0.6386], ["O", 0.2482, 0.8188, 0.3526], ["Hf", 0.1022, 0.0894, 0.6638], ["La", 0.4095, 0.1253, 0.2968], ["Hf", 0.9678, 0.2015, 0.5681], ["O", 0.4793, 0.8838, 0.7735], ["La", 0.8451, 0.287, 0.854], ["O", 0.1214, 0.2401, 0.7132], ["O", 0.7072, 0.3819, 0.8907], ["O", 0.7435, 0.0312, 0.8838], ["O", 0.0, 0.0711, 0.3939], ["O", 0.8593, 0.913, 0.8015], ["La", 0.6585, 0.5268, 0.5788], ["O", 0.346, 0.47, 0.7498], ["O", 0.5985, 0.4835, 0.7533], ["O", 0.9092, 0.0639, 0.6493], ["O", 0.2065, 0.068, 0.3487], ["O", 0.0253, 0.2929, 0.8067], ["O", 0.3382, 0.2365, 0.7624], ["O", 0.3308, 0.3813, 0.8606], ["La", 0.4043, 0.5024, 0.3419], ["O", 0.0067, 0.9394, 0.2687], ["Hf", 0.684, 0.4595, 0.3244], ["Hf", 0.2442, 0.028, 0.7845], ["O", 0.3652, 0.0117, 0.7151], ["O", 0.2881, 0.6231, 0.3597], ["O", 0.1815, 0.3245, 0.3734], ["O", 0.3907, 0.507, 0.4477], ["La", 0.261, 0.5318, 0.6151], ["La", 0.8264, 0.6582, 0.4448], ["O", 0.5036, 0.7057, 0.2884], ["O", 0.5395, 0.7202, 0.8362], ["Hf", 0.2899, 0.806, 0.7254], ["O", 0.2844, 0.0243, 0.5642], ["La", 0.5193, 0.2811, 0.4451], ["La", 0.4838, 0.1395, 0.6239], ["Hf", 0.2745, 0.1997, 0.5491], ["O", 0.7299, 0.9203, 0.3776], ["La", 0.5232, 0.3402, 0.8355], ["Hf", 0.0997, 0.1603, 0.3228], ["O", 0.9276, 0.1282, 0.286], ["O", 0.6538, 0.6601, 0.5021], ["O", 0.9899, 0.2181, 0.4819], ["O", 0.302, 0.2108, 0.6424], ["Hf", 0.4371, 0.6696, 0.7659], ["La", 0.0478, 0.7529, 0.2951], ["O", 0.0913, 0.9798, 0.7285], ["O", 0.8074, 0.0033, 0.5434], ["O", 0.4995, 0.9549, 0.5792], ["O", 0.6327, 0.1041, 0.6816], ["Hf", 0.6518, 0.0563, 0.5213], ["O", 0.7337, 0.4458, 0.4983], ["La", 0.853, 0.7971, 0.7239], ["O", 0.6311, 0.3087, 0.2641], ["O", 0.1337, 0.4943, 0.4611], ["Hf", 0.3156, 0.8872, 0.5241], ["O", 0.7417, 0.7693, 0.6181], ["Hf", 0.1091, 0.9747, 0.4205], ["O", 0.1333, 0.1003, 0.8299], ["La", 0.883, 0.3807, 0.4598], ["O", 0.257, 0.2888, 0.2702], ["O", 0.2121, 0.3443, 0.5458], ["O", 0.984, 0.5147, 0.8565], ["O", 0.8226, 0.6176, 0.28], ["O", 0.0311, 0.35, 0.6237], ["O", 0.6585, 0.611, 0.3633], ["O", 0.3867, 0.7227, 0.6823], ["Hf", 0.4358, 0.3826, 0.698], ["Hf", 0.4982, 0.6885, 0.4897], ["Hf", 0.8422, 0.0169, 0.4454], ["O", 0.2402, 0.6398, 0.7764], ["O", 0.4746, 0.3022, 0.547], ["O", 0.1829, 0.7247, 0.5709], ["Hf", 0.559, 0.0863, 0.7598], ["O", 0.4305, 0.1031, 0.8219], ["Hf", 0.1908, 0.3572, 0.4572], ["O", 0.923, 0.4365, 0.7394], ["O", 0.7449, 0.1345, 0.4428], ["O", 0.4951, 0.0664, 0.4867], ["Hf", 0.1934, 0.681, 0.4168], ["O", 0.9341, 0.9092, 0.4781], ["H", 0.6918, 0.3088, 0.2362], ["H", 0.9979, 0.9506, 0.2292], ["H", 0.9216, 0.1465, 0.2471], ["H", 0.2603, 0.3037, 0.2304], ["H", 0.7371, 0.9953, 0.9208], ["H", 0.0347, 0.0374, 0.8273], ["H", 0.3547, 0.4672, 0.877], ["H", 0.7837, 0.4712, 0.8969]]}, "structure_after_r2scan": {"lattice_angstrom": [[11.424, 0.0, 0.0], [-5.712, 9.894, 0.0], [0.0, 0.0, 23.905]], "sites_fractional": [["W", 0.1584, 0.7318, 0.0707], ["Se", 0.8273, 0.4001, 0.0027], ["Se", 0.8273, 0.4005, 0.1408], ["W", 0.3245, 0.0657, 0.0697], ["Se", 0.9917, 0.7321, 0.0008], ["Se", 0.9934, 0.7334, 0.1411], ["W", 0.1578, 0.2318, 0.0699], ["Se", 0.8245, 0.898, 0.0022], ["Se", 0.8237, 0.8988, 0.14], ["W", 0.3248, 0.5676, 0.0702], ["Se", 0.991, 0.2326, 0.0], ["Se", 0.9925, 0.2324, 0.1404], ["W", 0.4921, 0.9002, 0.0706], ["Se", 0.1584, 0.5662, 0.9999], ["Se", 0.1592, 0.5661, 0.1407], ["W", 0.4921, 0.3996, 0.0705], ["Se", 0.1577, 0.0653, 0.9998], ["Se", 0.1593, 0.0663, 0.1401], ["W", 0.6559, 0.7305, 0.0709], ["Se", 0.3253, 0.4003, 0.0008], ["Se", 0.3245, 0.4004, 0.1395], ["W", 0.8243, 0.0672, 0.0707], ["Se", 0.492, 0.7336, 0.0001], ["Se", 0.4905, 0.7331, 0.1407], ["W", 0.658, 0.2331, 0.0714], ["Se", 0.3248, 0.8984, 0.0002], ["Se", 0.3249, 0.8999, 0.1401], ["W", 0.8252, 0.5674, 0.0714], ["Se", 0.4923, 0.233, 0.0005], ["Se", 0.489, 0.2313, 0.1403], ["W", 0.993, 0.8991, 0.0708], ["Se", 0.6587, 0.5658, 0.0007], ["Se", 0.6572, 0.5652, 0.1413], ["W", 0.9945, 0.3999, 0.0709], ["Se", 0.6575, 0.0684, 0.0013], ["Se", 0.658, 0.0663, 0.1413], ["O", 0.5856, 0.3299, 0.6639], ["La", 0.7234, 0.7831, 0.3], ["O", 0.0577, 0.0647, 0.5789], ["O", 0.6651, 0.2657, 0.7758], ["O", 0.5048, 0.1263, 0.3782], ["Hf", 0.0204, 0.6848, 0.6136], ["La", 0.5305, 0.9501, 0.3928], ["Hf", 0.3348, 0.7434, 0.2925], ["O", 0.0152, 0.8517, 0.6318], ["La", 0.6065, 0.8397, 0.642], ["O", 0.1945, 0.8584, 0.46], ["Hf", 0.6847, 0.8787, 0.8175], ["O", 0.9958, 0.5861, 0.4277], ["O", 0.4893, 0.3392, 0.3428], ["O", 0.1155, 0.6748, 0.6841], ["Hf", 0.0365, 0.5777, 0.7869], ["O", 0.4421, 0.6647, 0.5648], ["O", 0.6315, 0.7693, 0.7356], ["Hf", 0.754, 0.432, 0.721], ["O", 0.4689, 0.9404, 0.2946], ["O", 0.8749, 0.6025, 0.7658], ["O", 0.7482, 0.4148, 0.3885], ["O", 0.2387, 0.1549, 0.4669], ["Hf", 0.8911, 0.8595, 0.568], ["O", 0.9041, 0.6913, 0.5473], ["O", 0.1721, 0.7991, 0.7912], ["O", 0.6355, 0.8714, 0.4749], ["O", 0.7292, 0.0673, 0.7873], ["O", 0.8406, 0.5424, 0.6478], ["O", 0.8052, 0.2183, 0.5473], ["O", 0.9731, 0.8, 0.3797], ["O", 0.1917, 0.719, 0.2429], ["La", 0.9041, 0.1985, 0.7119], ["Hf", 0.1931, 0.2695, 0.7949], ["O", 0.3656, 0.7558, 0.4638], ["O", 0.4385, 0.476, 0.6392], ["O", 0.2375, 0.7963, 0.3533], ["Hf", 0.0947, 0.0599, 0.6681], ["La", 0.4205, 0.1266, 0.2963], ["Hf", 0.971, 0.1879, 0.5616], ["O", 0.4719, 0.8564, 0.7753], ["La", 0.8403, 0.2587, 0.8541], ["O", 0.1217, 0.2165, 0.7153], ["O", 0.7045, 0.3626, 0.8915], ["O", 0.7409, 0.0035, 0.8886], ["O", 0.9968, 0.0476, 0.3874], ["O", 0.8517, 0.8809, 0.8074], ["La", 0.6549, 0.5029, 0.5799], ["O", 0.3451, 0.4438, 0.7525], ["O", 0.5981, 0.461, 0.7519], ["O", 0.8937, 0.0013, 0.6711], ["O", 0.2002, 0.0362, 0.344], ["O", 0.0218, 0.2633, 0.8089], ["O", 0.3352, 0.2087, 0.7629], ["O", 0.3294, 0.3541, 0.8627], ["La", 0.3962, 0.485, 0.3401], ["O", 0.983, 0.9524, 0.2688], ["Hf", 0.6864, 0.4631, 0.3233], ["Hf", 0.243, 0.0011, 0.7865], ["O", 0.3636, 0.9869, 0.716], ["O", 0.2674, 0.5948, 0.3548], ["O", 0.1912, 0.2999, 0.3734], ["O", 0.39, 0.4895, 0.4464], ["La", 0.2585, 0.5122, 0.617], ["La", 0.8253, 0.6413, 0.4467], ["O", 0.4852, 0.6862, 0.2834], ["O", 0.5307, 0.6914, 0.8387], ["Hf", 0.286, 0.7797, 0.7257], ["O", 0.2815, 0.0025, 0.5645], ["La", 0.5206, 0.2712, 0.4463], ["La", 0.4775, 0.1129, 0.6261], ["Hf", 0.2684, 0.1758, 0.552], ["O", 0.7249, 0.9167, 0.3691], ["La", 0.5227, 0.3175, 0.834], ["Hf", 0.1001, 0.1438, 0.3188], ["O", 0.9808, 0.1991, 0.2821], ["O", 0.6489, 0.6374, 0.5038], ["O", 0.9875, 0.1937, 0.4757], ["O", 0.2975, 0.1847, 0.6433], ["Hf", 0.4336, 0.644, 0.7672], ["La", 0.0521, 0.778, 0.2935], ["O", 0.0911, 0.9496, 0.7308], ["O", 0.8009, 0.9896, 0.558], ["O", 0.5018, 0.9375, 0.5783], ["O", 0.6328, 0.0756, 0.6828], ["Hf", 0.6562, 0.0394, 0.5207], ["O", 0.7249, 0.4206, 0.498], ["La", 0.8469, 0.7757, 0.7247], ["O", 0.6432, 0.3143, 0.2628], ["O", 0.1311, 0.469, 0.4581], ["Hf", 0.3174, 0.8699, 0.5235], ["O", 0.7361, 0.7418, 0.6184], ["Hf", 0.1118, 0.9611, 0.4209], ["O", 0.1322, 0.0732, 0.8321], ["La", 0.8808, 0.3615, 0.4579], ["O", 0.2738, 0.2528, 0.2677], ["O", 0.2014, 0.3188, 0.5446], ["O", 0.9774, 0.488, 0.8569], ["O", 0.8203, 0.6295, 0.2793], ["O", 0.0253, 0.3127, 0.6253], ["O", 0.6453, 0.6045, 0.3608], ["O", 0.3863, 0.6999, 0.6829], ["Hf", 0.4306, 0.356, 0.6984], ["Hf", 0.4988, 0.6706, 0.4895], ["Hf", 0.8403, 0.0004, 0.4373], ["O", 0.235, 0.6106, 0.7755], ["O", 0.466, 0.281, 0.5473], ["O", 0.1809, 0.7038, 0.5683], ["Hf", 0.5552, 0.059, 0.7611], ["O", 0.4298, 0.078, 0.8236], ["Hf", 0.1932, 0.3362, 0.456], ["O", 0.9198, 0.4074, 0.7401], ["O", 0.7419, 0.1147, 0.4409], ["O", 0.4955, 0.0467, 0.4865], ["Hf", 0.1897, 0.6588, 0.4175], ["O", 0.9277, 0.899, 0.4791], ["H", 0.7047, 0.327, 0.2328], ["H", 0.9698, 0.9774, 0.2317], ["H", 0.8962, 0.1743, 0.2647], ["H", 0.2582, 0.2775, 0.231], ["H", 0.7698, 0.9747, 0.9211], ["H", 0.0335, 0.0102, 0.8303], ["H", 0.3623, 0.4462, 0.8748], ["H", 0.7874, 0.4495, 0.8915]]}, "definitions": "The barrier for holes is the channel's valence edge less the insulator's, and that for electrons is the insulator's conduction edge less the channel's. By our own rule, the glass's valence edge passes over one filled level for every 20 anions, which in oxides usually puts it 0.2 to 0.7 eV under the highest, and with nitrogen can put it further. Its conduction edge passes over up to as many empty levels that are spread over fewer than ten atoms.", "run_times": ["r²SCAN and HSE06 on the channel in our DFT code, 2 runs (3 to 12 atoms): 24 to 45 s each on 16 vCPUs (AMD EPYC, Intel Xeon).", "melt, quench and vibrations of the glass with PET-MAD, 6 runs (98 atoms): 1,473 to 1,861 s each on 4 vCPUs (AMD EPYC).", "r²SCAN relaxation of the glass in our DFT code, 6 runs (98 atoms): 194 to 507 s each on 16 vCPUs (AMD EPYC, Intel Xeon).", "levels of the glass in our DFT code, once with HSE06 and twice with dielectric-dependent PBE0, 6 runs (98 atoms): 481 to 1,260 s each on 16 vCPUs (AMD EPYC, Intel Xeon).", "melt and quench of the film with PET-MAD, 16 runs (124 atoms): 1,356 to 2,573 s each on 4 vCPUs (AMD EPYC).", "relaxation of the sheet on the film with PET-MAD and D3, 16 runs (160 atoms): 383 to 1,130 s each on 4 vCPUs (AMD EPYC).", "r²SCAN+rVV10 relaxation of the stack in our DFT code, 16 runs (160 atoms): 116 to 248 s each on 16 vCPUs (AMD EPYC, Intel Xeon)."]}